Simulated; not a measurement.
{"formula": "Ca4NiCu", "space_group": "C2/c", "property": "magnetic moments under pressure", "method": {"name": "r²SCAN, from cells of slightly less and more volume with the shape and atoms relaxed, at 0 K", "program": "dft", "known_error": "In our tests of r²SCAN on three strongly magnetic metals, the net moment's fall with pressure was within 12% of the measured one in two of them, but three times too small in YFe₂, and in 29 crystals whose d ln m/d ln V was 1 or more, another meta-GGA found no magnetic order in half, and typically differed by a factor of two in the rest."}, "caution": "Some of these results are doubtful; see the notes after them.", "structure": {"cell": {"a": 9.266, "b": 13.597, "c": 6.505, "beta": 124.34}, "sites": [["Ca", "8f", 0.1256, 0.1772, 0.0984], ["Ca", "8f", 0.204, 0.4408, 0.2687], ["Ni", "4e", 0, 0.0017, 0.25], ["Cu", "4e", 0, 0.6349, 0.25]], "relaxed_in": "r²SCAN", "starting_structure": "a guess, made by putting other elements into a known structure and scaling its cell"}, "values": {"log_moment_slope_with_log_volume": null, "hydrostatic_bulk_modulus_GPa": null}, "ground_state": {"method": "r²SCAN", "program": "dft", "energy_above_hull_meV_per_atom": 83, "magnetic_order": "antiferromagnetic", "kind_of_order_is_decided_in_this_method": false}, "notes_on_the_results": {"notes": ["Under pressure the cell has a strain that costs next to nothing, so no slope is given.", "Its elastic constants didn't settle whether the structure is mechanically stable, and these results are for it with its symmetry kept.", "The remaining notes are on the crystal's structure and ground state.", "The magnetic order is undecided, since the lowest states are too close to rank with confidence. DFT often gives a metal weak moments that the real one lacks, so this one's may not be real."]}, "run_times": {"this_property": ["r²SCAN relaxation in a fixed cell, 14 runs (24 atoms, 140 k-points, spin-polarised): from 7.7 min (10 steps) to 32 min (14 steps) on 16 vCPUs, summing to 4.0 h."]}}